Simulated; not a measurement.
{"formula": "PrCrO3", "space_group": "Pnma", "property": "electric field gradients and quadrupole couplings", "method": {"name": "r²SCAN+U (U = 1 eV on Cr)", "program": "our DFT code", "known_error": "In our tests on 74 crystals, none a known magnet or with a U, 83 quadrupole couplings lay typically 10% from the measured ones, but small ones can be far off, and in four salts with nearly degenerate d orbitals Fe's Mössbauer splittings were mostly 1.6 to 3 times too large."}, "notes": ["The gradients are for atoms at rest. Vzz is the tensor's principal value of largest size. A coupling is the size of eQVzz/h, for the isotope's tabulated quadrupole moment Q (Stone, IAEA, INDC(NDS)-0833, 2021). A site's number counts its element's sites in the structure's order.", "The gradients are those of the magnetic state, whose order, uneven filling of the orbitals or slight distortion can give a site a gradient or an asymmetry that the structure's symmetry forbids. Where it makes a site's atoms differ, the largest is given. An NQR line leaves out the hyperfine field of that order, which would split it.", "Any hyperfine field from the 4f moments of Pr is left out.", "The remaining notes are on the crystal's structure and ground state.", "Pr is calculated as trivalent, with its 4f electrons held in the core, so their moment and levels are left out. Its PAW file is pslibrary's, regenerated with an added f projector that was set by agreement with VASP.", "Pr's filled 4f level can really lie above the anions' bands, and narrow the gap greatly.", "In our tests on oxides, the gap in r²SCAN with a U missed measured ones by 0.5 eV on average, and was about as often too wide as too narrow.", "r²SCAN+U can choose the wrong magnetic order, or give one to a crystal that really has none."], "structure": {"cell": {"a": 5.507, "b": 7.748, "c": 5.474}, "sites": [["Pr", "4c", 0.0376, 0.25, 0.4914], ["Cr", "4a", 0, 0, 0], ["O", "4c", 0.4855, 0.25, 0.5748], ["O", "8d", 0.2165, 0.5403, 0.7163]], "relaxed_in": "r²SCAN+U (U = 1 eV on Cr)", "starting_structure": "a calculated one from the Materials Project"}, "values": {"sites": {"Pr": {"Vzz_1e21_V_per_m2": null}, "Cr": {"Vzz_1e21_V_per_m2": 0.173, "asymmetry": 0.78, "isotope": "53Cr", "quadrupole_coupling_size_MHz": 0.626, "highest_NQR_line_MHz": 0.344}, "O1": {"Vzz_1e21_V_per_m2": 4.59, "asymmetry": 0.21, "Vzz_axis": "along b", "isotope": "17O", "quadrupole_coupling_size_MHz": 2.84, "highest_NQR_line_MHz": 0.845}, "O2": {"Vzz_1e21_V_per_m2": 4.51, "asymmetry": 0.37, "Vzz_axis": "towards a neighbouring Cr", "isotope": "17O", "quadrupole_coupling_size_MHz": 2.79, "highest_NQR_line_MHz": 0.816}}}, "ground_state": {"method": "r²SCAN+U", "program": "our DFT code", "energy_above_hull_meV_per_atom": 0, "magnetic_order_without_4f_moments": "antiferromagnetic"}, "notes_on_the_results": {"notes": ["In 10²¹ V/m², Vzz comes out as −10.7 (asymmetry 0.33) at Pr. That isn't given as a value, since the 4f electrons are frozen as a round shell, which leaves out their own gradient.", "By Löwdin's projections, O1's p orbital along the axis of Vzz holds 1.62 electrons, and the two across it 1.71 each on average; O2's p orbital along the axis of Vzz holds 1.62 electrons, and the two across it 1.71 each on average. These counts move charge from anions to cations, so they compare only between sites with like neighbours, and to about 0.03 electron. In our tests an imbalance of under 0.2 electron followed the gradient poorly."]}, "run_times": {"this_property": ["Our DFT code, r²SCAN+U single point with electric field gradients (20 atoms, 180 k-points, spin-polarised): 28 s on 16 vCPUs (AMD EPYC).", "Our DFT code, r²SCAN+U single point (20 atoms, 180 k-points, spin-polarised): 33 s on 16 vCPUs (AMD EPYC).", "Together these used 16 vCPU-minutes."]}}